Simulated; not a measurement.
{"material": "amorphous Ti₀.₉Sc₀.₁O₁.₉₅ on Ge", "family": "amorphous insulators on silicon, germanium and other cubic channels", "design": {"channel": "Ge", "host": "Ti", "guest": "Sc", "share": 0.1, "nitrogen": 0}, "what": "one periodic stack of amorphous Ti₀.₉Sc₀.₁O₁.₉₅ and Ge(001), with two interfaces", "formula": "Sc4Ti39Ge88O100", "method": "A stack is periodic, with two abrupt interfaces on Ge(001), and has no native oxide, interlayer, hydrogen or fixed charge. The insulator has just enough extra anions to take the electrons of the faces' cut bonds. The insulator was melted and quenched between the faces by the learned potential PET-MAD, with every mass set to 25 u, under restraints that keep the channel whole, its back bonds free of anions, the anions apart and the film unpolarised. Then r²SCAN relaxed it for up to about eight steps at one k-point, with the channel's inner planes held, and lined up the two sides by the potentials at their atoms. The insulator's edges are medians over 6 cells of the glass alone, which PET-MAD quenched and r²SCAN relaxed. They are from PBE0 with 1/ε∞ of exact exchange, in one snapshot of PET-MAD's zero-point and 300 K vibrations. The channel's edges are HSE06's at r²SCAN's lattice, with the valence edge raised as spin–orbit coupling raises r²SCAN's. The code is our DFT code, but for the channel's lattice and spin–orbit shift and the glass's ε∞, which are VASP's.", "check_against_measurements": {"summary": "This method failed its check, against internal photoemission from one group on 12 channels and photoemission from seven groups on silicon. Between channels, a change in the insulator's conduction edge over the channel's valence edge was 0.68 eV off (root mean square), where 0.5 was allowed and predicting no change gives 0.70. A change of insulator was 0.69 eV off for electrons, against 0.64, and 0.87 for holes, against 0.92. Without silica, both were about twice as far off as predicting no change. Against internal photoemission, the conduction edges of insulators other than silica lay 0.5 eV too low on silicon, on average, and 0.5 eV too high on germanium. Barriers for holes were 0.7 eV too high on average, and Al₂O₃'s and HfO₂'s on silicon 0.9 to 2.3 eV too high. Nine of the alloy channels weren't compared, SiGe among them. The channel's gap, which the barrier for electrons subtracts, is unchecked, as are the density, the permittivity and the bonds.", "properties": {}}, "caveats": ["The potential feels no long-range field, and it sets where the ions near the interface end up, and so the interface's dipole. Melting eight pairs again in r²SCAN moved their mean barriers by up to 0.7 eV, and the standard errors leave that out.", "A stack has a gap if r²SCAN gives it over 0.3 eV at its one k-point. The others are averaged in, and the mean is unsound if they are the majority.", "By our own rule, a cell is partly crystallised if its cations' strongest Bragg peak is over half a perfect crystal's. Glassy ones have 0.15 to 0.4 of it, and some lie between.", "The hybrid's gaps of these glasses can miss those of real films by about 2 eV either way. Silica's is 9.9 eV against a measured 8.9 (Afanas'ev and Stesmans, 2000)."], "this_stack": {"electron_barrier_ev": 0.82, "hole_barrier_ev": 3.33, "r2scan_gap_at_one_k_point_ev": 0.469}, "mean_of_all_stacks": {"electron_barrier_ev": 1.274, "hole_barrier_ev": 2.876, "percent_with_a_gap": 90.0}, "partly_crystallised": false, "strongest_bragg_peak_of_the_cations": 0.306, "mean_atom_of_the_channel_faces": {"bonds_to_insulator_anions": 2.062, "bonds_to_insulator_cations": 0.062, "bonds_along_the_face": 0.0, "share_with_under_four_bonds": 0.0}, "largest_force_left_ev_angstrom": 0.114, "quench_ps": 14.4, "structure_from_learned_potential": {"lattice_angstrom": [[11.361, 0.0, 0.0], [0.0, 11.361, 0.0], [0.0, 0.0, 31.353]], "sites_fractional": [["Ge", 0.9733, 0.9898, 0.4531], ["Ge", 0.271, 0.2747, 0.4546], ["Ge", 0.0127, 0.5014, 0.4726], ["Ge", 0.2251, 0.706, 0.4547], ["Ge", 0.5232, 0.0198, 0.4541], ["Ge", 0.7249, 0.2352, 0.4635], ["Ge", 0.4824, 0.4764, 0.4547], ["Ge", 0.7837, 0.7734, 0.4498], ["Ge", 0.1202, 0.3835, 0.4109], ["Ge", 0.3764, 0.1265, 0.4103], ["Ge", 0.123, 0.8694, 0.4131], ["Ge", 0.3742, 0.617, 0.4079], ["Ge", 0.6264, 0.3702, 0.4111], ["Ge", 0.8658, 0.1331, 0.41], ["Ge", 0.6301, 0.877, 0.4083], ["Ge", 0.8885, 0.6132, 0.4126], ["Ge", 0.0009, 0.2521, 0.3651], ["Ge", 0.2493, 0.9974, 0.3661], ["Ge", 0.0012, 0.7471, 0.3645], ["Ge", 0.2476, 0.4966, 0.3623], ["Ge", 0.5007, 0.2493, 0.3636], ["Ge", 0.7497, 0.0037, 0.3626], ["Ge", 0.5003, 0.7498, 0.3647], ["Ge", 0.7519, 0.4991, 0.3659], ["Ge", 0.125, 0.125, 0.3171], ["Ge", 0.375, 0.375, 0.3171], ["Ge", 0.125, 0.625, 0.3171], ["Ge", 0.375, 0.875, 0.3171], ["Ge", 0.625, 0.125, 0.3171], ["Ge", 0.875, 0.375, 0.3171], ["Ge", 0.625, 0.625, 0.3171], ["Ge", 0.875, 0.875, 0.3171], ["Ge", 0.0, 0.0, 0.2718], ["Ge", 0.25, 0.25, 0.2718], ["Ge", 0.0, 0.5, 0.2718], ["Ge", 0.25, 0.75, 0.2718], ["Ge", 0.5, 0.0, 0.2718], ["Ge", 0.75, 0.25, 0.2718], ["Ge", 0.5, 0.5, 0.2718], ["Ge", 0.75, 0.75, 0.2718], ["Ge", 0.125, 0.375, 0.2265], ["Ge", 0.375, 0.125, 0.2265], ["Ge", 0.125, 0.875, 0.2265], ["Ge", 0.375, 0.625, 0.2265], ["Ge", 0.625, 0.375, 0.2265], ["Ge", 0.875, 0.125, 0.2265], ["Ge", 0.625, 0.875, 0.2265], ["Ge", 0.875, 0.625, 0.2265], ["Ge", 0.0, 0.25, 0.1812], ["Ge", 0.25, 0.0, 0.1812], ["Ge", 0.0, 0.75, 0.1812], ["Ge", 0.25, 0.5, 0.1812], ["Ge", 0.5, 0.25, 0.1812], ["Ge", 0.75, 0.0, 0.1812], ["Ge", 0.5, 0.75, 0.1812], ["Ge", 0.75, 0.5, 0.1812], ["Ge", 0.125, 0.125, 0.1359], ["Ge", 0.375, 0.375, 0.1359], ["Ge", 0.125, 0.625, 0.1359], ["Ge", 0.375, 0.875, 0.1359], ["Ge", 0.625, 0.125, 0.1359], ["Ge", 0.875, 0.375, 0.1359], ["Ge", 0.625, 0.625, 0.1359], ["Ge", 0.875, 0.875, 0.1359], ["Ge", 0.9984, 0.9951, 0.0884], ["Ge", 0.249, 0.2534, 0.0924], ["Ge", 0.999, 0.5022, 0.0892], ["Ge", 0.2504, 0.7509, 0.0874], ["Ge", 0.5039, 0.9957, 0.0892], ["Ge", 0.7543, 0.2459, 0.0883], ["Ge", 0.5055, 0.5, 0.0906], ["Ge", 0.7511, 0.7523, 0.0886], ["Ge", 0.1327, 0.3822, 0.0463], ["Ge", 0.3708, 0.1235, 0.0502], ["Ge", 0.1125, 0.8649, 0.0399], ["Ge", 0.3913, 0.6299, 0.0448], ["Ge", 0.6358, 0.3811, 0.0456], ["Ge", 0.871, 0.1138, 0.0405], ["Ge", 0.6338, 0.8804, 0.0401], ["Ge", 0.8749, 0.626, 0.0427], ["Ge", 0.0309, 0.2264, 0.0072], ["Ge", 0.2318, 0.0174, 0.0045], ["Ge", 0.9644, 0.7584, 0.9885], ["Ge", 0.2486, 0.5255, 0.0019], ["Ge", 0.4889, 0.2625, 0.0108], ["Ge", 0.7596, 0.9822, 0.9835], ["Ge", 0.5391, 0.7264, 0.9968], ["Ge", 0.748, 0.5114, 0.9943], ["O", 0.4874, 0.6621, 0.8514], ["Ti", 0.1414, 0.5894, 0.6482], ["Ti", 0.9099, 0.572, 0.5742], ["O", 0.216, 0.2158, 0.5036], ["O", 0.9101, 0.9735, 0.5863], ["Ti", 0.8893, 0.3294, 0.9164], ["Sc", 0.0912, 0.7527, 0.8416], ["Sc", 0.4258, 0.5407, 0.6788], ["O", 0.9429, 0.4364, 0.8773], ["O", 0.3807, 0.3717, 0.4751], ["O", 0.0802, 0.9226, 0.7243], ["O", 0.2789, 0.571, 0.7193], ["O", 0.328, 0.7064, 0.9073], ["O", 0.434, 0.3685, 0.689], ["O", 0.7422, 0.2673, 0.9135], ["Ti", 0.3576, 0.3674, 0.9238], ["O", 0.8948, 0.3989, 0.5893], ["Ti", 0.9096, 0.9611, 0.7169], ["Ti", 0.1926, 0.1, 0.666], ["O", 0.2951, 0.6187, 0.6368], ["O", 0.1724, 0.6673, 0.9903], ["O", 0.1542, 0.6003, 0.8744], ["Ti", 0.2889, 0.8055, 0.6305], ["O", 0.279, 0.7201, 0.8183], ["Ti", 0.4949, 0.2181, 0.8269], ["Ti", 0.9286, 0.1036, 0.6161], ["O", 0.4711, 0.2568, 0.9126], ["O", 0.6417, 0.4904, 0.6922], ["O", 0.9159, 0.7947, 0.7444], ["Ti", 0.6918, 0.9835, 0.863], ["O", 0.9433, 0.0454, 0.7693], ["O", 0.5248, 0.7418, 0.5511], ["Ti", 0.5748, 0.5102, 0.8448], ["O", 0.7523, 0.9538, 0.731], ["O", 0.1874, 0.2338, 0.6384], ["Ti", 0.3177, 0.8788, 0.8036], ["O", 0.971, 0.2985, 0.9632], ["O", 0.6015, 0.1575, 0.6858], ["O", 0.7531, 0.2927, 0.5149], ["O", 0.6517, 0.9703, 0.8056], ["O", 0.2523, 0.5087, 0.9456], ["Ti", 0.0907, 0.7583, 0.7374], ["Ti", 0.3468, 0.645, 0.7604], ["Ti", 0.6813, 0.0244, 0.6792], ["O", 0.9916, 0.6772, 0.9391], ["O", 0.3801, 0.9032, 0.8629], ["O", 0.0981, 0.1408, 0.8129], ["O", 0.9913, 0.2099, 0.8806], ["O", 0.2915, 0.0119, 0.7678], ["O", 0.7141, 0.7153, 0.4949], ["O", 0.2595, 0.7892, 0.743], ["Ti", 0.9306, 0.1273, 0.8233], ["O", 0.5564, 0.9243, 0.7088], ["O", 0.0649, 0.5251, 0.6026], ["O", 0.0433, 0.6575, 0.6941], ["O", 0.6349, 0.8412, 0.8781], ["O", 0.5721, 0.3443, 0.8396], ["O", 0.4628, 0.9573, 0.5006], ["O", 0.1416, 0.9026, 0.81], ["Ti", 0.1666, 0.6676, 0.9303], ["O", 0.7359, 0.5781, 0.573], ["Ti", 0.2631, 0.3676, 0.798], ["O", 0.5815, 0.1071, 0.8656], ["O", 0.0286, 0.2128, 0.5793], ["Ti", 0.4081, 0.8352, 0.5317], ["O", 0.8218, 0.4791, 0.9456], ["O", 0.7869, 0.1789, 0.6001], ["O", 0.0613, 0.0227, 0.6409], ["O", 0.9031, 0.8367, 0.666], ["Ti", 0.0632, 0.216, 0.52], ["O", 0.8736, 0.531, 0.8116], ["O", 0.1188, 0.1472, 0.7178], ["O", 0.8277, 0.5874, 0.7369], ["O", 0.1333, 0.1259, 0.9842], ["O", 0.3379, 0.513, 0.8021], ["O", 0.8474, 0.0607, 0.673], ["Ti", 0.0947, 0.3182, 0.7126], ["Ti", 0.1485, 0.2181, 0.8685], ["O", 0.2201, 0.2975, 0.9107], ["O", 0.8788, 0.8789, 0.4741], ["O", 0.1383, 0.8252, 0.9026], ["Ti", 0.865, 0.6827, 0.6909], ["O", 0.3931, 0.3609, 0.9831], ["O", 0.3051, 0.7577, 0.4989], ["Ti", 0.7627, 0.3138, 0.5741], ["O", 0.6201, 0.5168, 0.7887], ["O", 0.937, 0.5607, 0.5189], ["O", 0.3301, 0.8684, 0.5808], ["O", 0.3001, 0.9597, 0.9581], ["O", 0.5477, 0.5262, 0.5025], ["Ti", 0.0489, 0.3455, 0.6215], ["O", 0.8371, 0.5818, 0.6472], ["O", 0.2357, 0.327, 0.7448], ["O", 0.6467, 0.9154, 0.6359], ["O", 0.506, 0.7909, 0.9474], ["O", 0.9723, 0.2786, 0.6628], ["O", 0.6252, 0.1198, 0.4769], ["O", 0.1302, 0.4339, 0.6704], ["Ti", 0.5805, 0.7893, 0.6612], ["O", 0.8586, 0.8649, 0.9698], ["O", 0.0143, 0.3531, 0.4966], ["O", 0.3575, 0.1148, 0.6942], ["Ti", 0.6306, 0.6351, 0.5322], ["Ti", 0.4663, 0.2264, 0.7096], ["O", 0.9342, 0.7302, 0.5853], ["Ti", 0.657, 0.5858, 0.7392], ["O", 0.8654, 0.2688, 0.8124], ["Ti", 0.8703, 0.6852, 0.7905], ["O", 0.4904, 0.6339, 0.7323], ["O", 0.0077, 0.0799, 0.4977], ["Ti", 0.6135, 0.1796, 0.9224], ["O", 0.1423, 0.5911, 0.4788], ["Sc", 0.3753, 0.9326, 0.7126], ["Ti", 0.4886, 0.7858, 0.8898], ["O", 0.5847, 0.1728, 0.9801], ["Ti", 0.2552, 0.9368, 0.9034], ["O", 0.2639, 0.9403, 0.6614], ["Ti", 0.629, 0.8701, 0.7644], ["O", 0.1249, 0.369, 0.8282], ["O", 0.9111, 0.7309, 0.8463], ["O", 0.2009, 0.0698, 0.8845], ["O", 0.8455, 0.0234, 0.8542], ["O", 0.4582, 0.8457, 0.7768], ["Ti", 0.9849, 0.8522, 0.616], ["O", 0.4959, 0.2119, 0.7691], ["O", 0.7031, 0.0274, 0.9322], ["O", 0.6941, 0.7296, 0.6982], ["O", 0.3316, 0.2526, 0.8315], ["O", 0.5614, 0.6324, 0.6354], ["O", 0.4194, 0.7898, 0.6689], ["Sc", 0.8617, 0.5891, 0.8886], ["O", 0.0561, 0.6716, 0.7844], ["O", 0.1295, 0.766, 0.6279], ["Ti", 0.9599, 0.3987, 0.8108], ["O", 0.412, 0.4746, 0.8821], ["O", 0.709, 0.7374, 0.7833], ["O", 0.6946, 0.5537, 0.8751], ["O", 0.6496, 0.3863, 0.6078], ["Ti", 0.6831, 0.5227, 0.6348], ["Ti", 0.3209, 0.6017, 0.8614], ["O", 0.6394, 0.6164, 0.9783], ["O", 0.0047, 0.3792, 0.7531], ["Ti", 0.1256, 0.0339, 0.7688]]}, "structure_after_r2scan": {"lattice_angstrom": [[11.361, 0.0, 0.0], [0.0, 11.361, 0.0], [0.0, 0.0, 31.353]], "sites_fractional": [["Ge", 0.9729, 0.9924, 0.4507], ["Ge", 0.2696, 0.2768, 0.4518], ["Ge", 0.0108, 0.5029, 0.4669], ["Ge", 0.2213, 0.7113, 0.4519], ["Ge", 0.5197, 0.0202, 0.4523], ["Ge", 0.721, 0.2356, 0.4599], ["Ge", 0.4794, 0.4783, 0.4506], ["Ge", 0.7798, 0.7785, 0.448], ["Ge", 0.1203, 0.3842, 0.4097], ["Ge", 0.3738, 0.1264, 0.4096], ["Ge", 0.1211, 0.8724, 0.4115], ["Ge", 0.3716, 0.6217, 0.4068], ["Ge", 0.6242, 0.3722, 0.409], ["Ge", 0.8657, 0.1349, 0.409], ["Ge", 0.6271, 0.8795, 0.4071], ["Ge", 0.882, 0.6165, 0.4126], ["Ge", 0.0013, 0.2527, 0.3638], ["Ge", 0.2491, 0.9974, 0.3645], ["Ge", 0.9992, 0.7463, 0.3639], ["Ge", 0.2481, 0.4974, 0.3614], ["Ge", 0.4995, 0.2481, 0.3626], ["Ge", 0.7497, 0.0045, 0.3617], ["Ge", 0.5, 0.7505, 0.3632], ["Ge", 0.7516, 0.5002, 0.3644], ["Ge", 0.125, 0.125, 0.3171], ["Ge", 0.375, 0.375, 0.3171], ["Ge", 0.125, 0.625, 0.3171], ["Ge", 0.375, 0.875, 0.3171], ["Ge", 0.625, 0.125, 0.3171], ["Ge", 0.875, 0.375, 0.3171], ["Ge", 0.625, 0.625, 0.3171], ["Ge", 0.875, 0.875, 0.3171], ["Ge", 0.0, 0.0, 0.2718], ["Ge", 0.25, 0.25, 0.2718], ["Ge", 0.0, 0.5, 0.2718], ["Ge", 0.25, 0.75, 0.2718], ["Ge", 0.5, 0.0, 0.2718], ["Ge", 0.75, 0.25, 0.2718], ["Ge", 0.5, 0.5, 0.2718], ["Ge", 0.75, 0.75, 0.2718], ["Ge", 0.125, 0.375, 0.2265], ["Ge", 0.375, 0.125, 0.2265], ["Ge", 0.125, 0.875, 0.2265], ["Ge", 0.375, 0.625, 0.2265], ["Ge", 0.625, 0.375, 0.2265], ["Ge", 0.875, 0.125, 0.2265], ["Ge", 0.625, 0.875, 0.2265], ["Ge", 0.875, 0.625, 0.2265], ["Ge", 0.0, 0.25, 0.1812], ["Ge", 0.25, 0.0, 0.1812], ["Ge", 0.0, 0.75, 0.1812], ["Ge", 0.25, 0.5, 0.1812], ["Ge", 0.5, 0.25, 0.1812], ["Ge", 0.75, 0.0, 0.1812], ["Ge", 0.5, 0.75, 0.1812], ["Ge", 0.75, 0.5, 0.1812], ["Ge", 0.125, 0.125, 0.1359], ["Ge", 0.375, 0.375, 0.1359], ["Ge", 0.125, 0.625, 0.1359], ["Ge", 0.375, 0.875, 0.1359], ["Ge", 0.625, 0.125, 0.1359], ["Ge", 0.875, 0.375, 0.1359], ["Ge", 0.625, 0.625, 0.1359], ["Ge", 0.875, 0.875, 0.1359], ["Ge", 0.9956, 0.9955, 0.0882], ["Ge", 0.2473, 0.2538, 0.0924], ["Ge", 0.9992, 0.5015, 0.0896], ["Ge", 0.2483, 0.7509, 0.0873], ["Ge", 0.5018, 0.997, 0.0896], ["Ge", 0.7529, 0.246, 0.0885], ["Ge", 0.5039, 0.5013, 0.091], ["Ge", 0.7496, 0.7532, 0.0887], ["Ge", 0.1285, 0.3793, 0.0452], ["Ge", 0.367, 0.1223, 0.0497], ["Ge", 0.1092, 0.8649, 0.0394], ["Ge", 0.3863, 0.6267, 0.044], ["Ge", 0.6306, 0.3792, 0.0459], ["Ge", 0.8669, 0.1134, 0.0396], ["Ge", 0.6281, 0.879, 0.0399], ["Ge", 0.8722, 0.6245, 0.0432], ["Ge", 0.0258, 0.2245, 0.0064], ["Ge", 0.2256, 0.018, 0.0047], ["Ge", 0.9587, 0.7583, 0.9893], ["Ge", 0.245, 0.5194, 0.0016], ["Ge", 0.4829, 0.2626, 0.0113], ["Ge", 0.7543, 0.9783, 0.9837], ["Ge", 0.534, 0.7242, 0.9975], ["Ge", 0.7404, 0.5126, 0.9962], ["O", 0.4765, 0.656, 0.8513], ["Ti", 0.1286, 0.5895, 0.6459], ["Ti", 0.9022, 0.5717, 0.5698], ["O", 0.2129, 0.2213, 0.5013], ["O", 0.9016, 0.9759, 0.5865], ["Ti", 0.8765, 0.3301, 0.9168], ["Sc", 0.0802, 0.7446, 0.842], ["Sc", 0.4184, 0.5346, 0.6782], ["O", 0.9268, 0.4362, 0.8766], ["O", 0.3786, 0.3747, 0.4718], ["O", 0.0691, 0.9193, 0.723], ["O", 0.2743, 0.5612, 0.7195], ["O", 0.3189, 0.6995, 0.9073], ["O", 0.426, 0.362, 0.6888], ["O", 0.7308, 0.2648, 0.9125], ["Ti", 0.348, 0.36, 0.9231], ["O", 0.8846, 0.3993, 0.5861], ["Ti", 0.8994, 0.9577, 0.7168], ["Ti", 0.1834, 0.0987, 0.6673], ["O", 0.2837, 0.6156, 0.6371], ["O", 0.1671, 0.6611, 0.9898], ["O", 0.1452, 0.5931, 0.8742], ["Ti", 0.2784, 0.8045, 0.6295], ["O", 0.2672, 0.7146, 0.8184], ["Ti", 0.4838, 0.2142, 0.8272], ["Ti", 0.9215, 0.1075, 0.6168], ["O", 0.4595, 0.2489, 0.9104], ["O", 0.6297, 0.4896, 0.6903], ["O", 0.9062, 0.7908, 0.7435], ["Ti", 0.6801, 0.9782, 0.8632], ["O", 0.9315, 0.0402, 0.7688], ["O", 0.5147, 0.7394, 0.5478], ["Ti", 0.5656, 0.5076, 0.8441], ["O", 0.7417, 0.9472, 0.7303], ["O", 0.1772, 0.2372, 0.643], ["Ti", 0.3075, 0.8731, 0.8042], ["O", 0.9646, 0.291, 0.9609], ["O", 0.5917, 0.153, 0.6848], ["O", 0.7466, 0.2954, 0.5116], ["O", 0.6402, 0.9684, 0.805], ["O", 0.2421, 0.5018, 0.9449], ["Ti", 0.0795, 0.7554, 0.7372], ["Ti", 0.3387, 0.6401, 0.7597], ["Ti", 0.6705, 0.0187, 0.6795], ["O", 0.9835, 0.6736, 0.9398], ["O", 0.3666, 0.8977, 0.8631], ["O", 0.0851, 0.1367, 0.8119], ["O", 0.977, 0.2084, 0.8782], ["O", 0.2793, 0.0047, 0.7677], ["O", 0.7122, 0.7232, 0.4945], ["O", 0.2482, 0.7816, 0.7421], ["Ti", 0.9172, 0.1235, 0.8232], ["O", 0.5453, 0.9194, 0.709], ["O", 0.0553, 0.525, 0.5996], ["O", 0.0351, 0.6574, 0.6931], ["O", 0.6202, 0.8369, 0.8767], ["O", 0.5603, 0.3412, 0.8387], ["O", 0.4602, 0.9584, 0.4995], ["O", 0.1275, 0.8947, 0.8086], ["Ti", 0.1586, 0.6605, 0.9312], ["O", 0.7288, 0.5788, 0.5707], ["Ti", 0.2517, 0.3634, 0.7971], ["O", 0.5717, 0.1025, 0.8649], ["O", 0.0272, 0.216, 0.5785], ["Ti", 0.4006, 0.8384, 0.5303], ["O", 0.8118, 0.4756, 0.9468], ["O", 0.7825, 0.1801, 0.5962], ["O", 0.054, 0.0254, 0.6401], ["O", 0.8928, 0.8344, 0.6646], ["Ti", 0.0609, 0.22, 0.5178], ["O", 0.862, 0.5208, 0.8067], ["O", 0.1065, 0.1433, 0.7183], ["O", 0.8177, 0.5843, 0.7349], ["O", 0.1282, 0.1251, 0.983], ["O", 0.3275, 0.5085, 0.8021], ["O", 0.8367, 0.0569, 0.6726], ["Ti", 0.0871, 0.3141, 0.7109], ["Ti", 0.1349, 0.2142, 0.8675], ["O", 0.2093, 0.2927, 0.9091], ["O", 0.877, 0.883, 0.4713], ["O", 0.1301, 0.8184, 0.9019], ["Ti", 0.8543, 0.6815, 0.6891], ["O", 0.3876, 0.3581, 0.9815], ["O", 0.2979, 0.7643, 0.4972], ["Ti", 0.7532, 0.3139, 0.5706], ["O", 0.6076, 0.5153, 0.7878], ["O", 0.9329, 0.5595, 0.5155], ["O", 0.3228, 0.8689, 0.5806], ["O", 0.2906, 0.959, 0.9573], ["O", 0.5499, 0.5294, 0.4977], ["Ti", 0.0341, 0.3462, 0.6195], ["O", 0.8283, 0.58, 0.6457], ["O", 0.2259, 0.3263, 0.7431], ["O", 0.6361, 0.9111, 0.6359], ["O", 0.497, 0.7873, 0.9477], ["O", 0.9558, 0.2728, 0.6589], ["O", 0.6218, 0.1214, 0.4738], ["O", 0.11, 0.4354, 0.6692], ["Ti", 0.5692, 0.7848, 0.6607], ["O", 0.8523, 0.8617, 0.9688], ["O", 0.0088, 0.353, 0.4934], ["O", 0.3486, 0.1098, 0.6951], ["Ti", 0.6259, 0.6379, 0.5291], ["Ti", 0.4584, 0.2209, 0.7098], ["O", 0.9237, 0.7307, 0.5831], ["Ti", 0.648, 0.5821, 0.7378], ["O", 0.8491, 0.2618, 0.8103], ["Ti", 0.8621, 0.677, 0.7894], ["O", 0.4816, 0.6335, 0.7303], ["O", 0.0081, 0.083, 0.4954], ["Ti", 0.6042, 0.1744, 0.9224], ["O", 0.1357, 0.5987, 0.4755], ["Sc", 0.3644, 0.9272, 0.7123], ["Ti", 0.475, 0.7789, 0.8906], ["O", 0.5757, 0.1729, 0.9792], ["Ti", 0.2423, 0.9341, 0.9036], ["O", 0.2524, 0.9367, 0.6616], ["Ti", 0.6186, 0.8663, 0.7645], ["O", 0.1135, 0.3646, 0.827], ["O", 0.9013, 0.7181, 0.8463], ["O", 0.1848, 0.0644, 0.883], ["O", 0.8343, 0.0162, 0.8534], ["O", 0.4462, 0.8398, 0.777], ["Ti", 0.9735, 0.8515, 0.6139], ["O", 0.4865, 0.2074, 0.7692], ["O", 0.6931, 0.0227, 0.9319], ["O", 0.6856, 0.7259, 0.6967], ["O", 0.3192, 0.2469, 0.8299], ["O", 0.5509, 0.6313, 0.6335], ["O", 0.4084, 0.7876, 0.668], ["Sc", 0.8511, 0.5881, 0.8925], ["O", 0.0435, 0.666, 0.7839], ["O", 0.119, 0.7643, 0.6257], ["Ti", 0.9463, 0.3905, 0.8094], ["O", 0.4009, 0.4676, 0.8814], ["O", 0.7002, 0.7336, 0.7817], ["O", 0.6872, 0.5502, 0.8738], ["O", 0.6412, 0.3871, 0.6055], ["Ti", 0.6745, 0.5223, 0.6324], ["Ti", 0.3093, 0.5938, 0.8613], ["O", 0.6357, 0.6176, 0.9774], ["O", 0.9936, 0.3689, 0.7518], ["Ti", 0.1134, 0.0265, 0.7693]]}, "definitions": "The barrier for holes is the channel's valence edge less the insulator's, and that for electrons is the insulator's conduction edge less the channel's. By our own rule, the glass's valence edge passes over one filled level for every 20 anions, which in oxides usually puts it 0.2 to 0.7 eV under the highest, and with nitrogen can put it further. Its conduction edge passes over up to as many empty levels that are spread over fewer than ten atoms.", "run_times": ["r²SCAN and HSE06 on the channel's crystal in our DFT code (8 atoms): 44 s on 16 vCPUs (Intel Xeon).", "melt, quench and vibrations of the glass with PET-MAD, 6 runs (106 atoms): 1,578 to 1,669 s each on 4 vCPUs (AMD EPYC).", "r²SCAN relaxation of the glass in our DFT code, 6 runs (106 atoms): 140 to 824 s each on 16 vCPUs (AMD EPYC, Intel Xeon).", "levels of the glass in our DFT code, once with HSE06 and twice with dielectric-dependent PBE0, 6 runs (106 atoms): 296 to 1,146 s each on 16 vCPUs (AMD EPYC, Intel Xeon).", "melt and quench of the insulator on the channel with PET-MAD, 10 runs (231 atoms): 574 to 2,072 s each on 16 vCPUs (AMD EPYC, Intel Xeon).", "r²SCAN relaxation of the stack in our DFT code, 10 runs (231 atoms): 263 to 1,031 s each on 16 vCPUs (AMD EPYC, Intel Xeon)."]}